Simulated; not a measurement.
{"formula": "C16H13BrN2O5Pd", "space_group": "P-1", "property": "Bader charges", "method": {"name": "r²SCAN+rVV10, with Bader's analysis of the density", "program": "our DFT code", "known_error": "In our tests on over 100 crystals, our DFT code's and VASP's mean charges of an element differed by 0.01 e in the median, and by about 0.3 e at most, in perchlorates, where our DFT code's match a calculation with all the electrons."}, "notes": ["Sites are numbered by element in the order of the structure's list, and are given only where an element's atoms differ by 0.05 e or more.", "A Bader charge is not an oxidation state: in a salt it's usually smaller, and in an alloy it also counts how the atoms share the space.", "Our own script averages the atoms' charges, and gives any maximum of the density on a bond between two like atoms of a non-metal or metalloid to those atoms.", "The remaining notes are on the crystal's structure and ground state.", "In a crystal of molecules, the gap in r²SCAN+rVV10 was typically 35 to 45% narrower than by G₀W₀ in our tests."], "structure": {"cell": {"a": 9.356, "b": 10.054, "c": 10.367, "alpha": 107.24, "beta": 114.8, "gamma": 101.21}, "sites": [["N", "2i", 0.154, 0.4642, 0.1669], ["N", "2i", 0.3207, 0.5615, 0.8869], ["H", "2i", 0.0204, 0.3401, 0.3725], ["H", "2i", 0.0568, 0.8797, 0.4384], ["H", "2i", 0.1411, 0.942, 0.3302], ["H", "2i", 0.1367, 0.0235, 0.993], ["H", "2i", 0.2801, 0.9459, 0.5141], ["H", "2i", 0.2252, 0.9508, 0.7981], ["H", "2i", 0.3224, 0.1325, 0.7069], ["H", "2i", 0.3391, 0.2326, 0.4376], ["H", "2i", 0.3826, 0.7755, 0.8778], ["H", "2i", 0.3721, 0.7865, 0.6276], ["H", "2i", 0.4131, 0.16, 0.2301], ["H", "2i", 0.4455, 0.6998, 0.4137], ["H", "2i", 0.4466, 0.107, 0.4613], ["Pd", "2i", 0.243, 0.5558, 0.0421], ["C", "2i", 0.0631, 0.3667, 0.2982], ["C", "2i", 0.0931, 0.6332, 0.3612], ["C", "2i", 0.1022, 0.4927, 0.2769], ["C", "2i", 0.1552, 0.887, 0.408], ["C", "2i", 0.1401, 0.3224, 0.1259], ["C", "2i", 0.179, 0.25, 0.0103], ["C", "2i", 0.1746, 0.1036, 0.9519], ["C", "2i", 0.2295, 0.3509, 0.9567], ["C", "2i", 0.225, 0.063, 0.8417], ["C", "2i", 0.2775, 0.3081, 0.8446], ["C", "2i", 0.2775, 0.1638, 0.788], ["C", "2i", 0.3245, 0.4326, 0.8113], ["C", "2i", 0.37, 0.6603, 0.8316], ["C", "2i", 0.4028, 0.5825, 0.722], ["C", "2i", 0.46, 0.2189, 0.4665], ["C", "2i", 0.4885, 0.7652, 0.6487], ["O", "2i", 0.0452, 0.647, 0.4553], ["O", "2i", 0.0881, 0.2593, 0.2034], ["O", "2i", 0.1455, 0.7404, 0.3241], ["O", "2i", 0.3732, 0.4387, 0.7078], ["O", "2i", 0.4569, 0.6115, 0.6316], ["Br", "2i", 0.2975, 0.8354, 0.1334]], "relaxed_in": "r²SCAN+rVV10", "starting_structure": "a measured one from the Crystallography Open Database"}, "values": {"mean_charges_e": {"N": -1.22, "H": 0.07, "Pd": 0.64, "C": 0.46, "O": -1.17, "Br": -0.62}, "charges_of_unlike_sites_e": {"H1": 0.22, "H2": 0.07, "H3": 0.08, "H4": 0.09, "H5": 0.04, "H6": 0.05, "H7": 0.08, "H8": 0.02, "H9": 0.14, "H10": 0.03, "H11": 0.06, "H12": 0.04, "H13": 0.04, "C1": 0.46, "C2": 1.7, "C3": 0.46, "C4": 0.42, "C5": 1.16, "C6": 0.03, "C7": -0.03, "C8": -0.08, "C9": -0.01, "C10": 0.03, "C11": -0.01, "C12": 1.15, "C13": 0.49, "C14": 1.14, "C15": 0.0, "C16": 0.41, "O1": -1.24, "O2": -1.15, "O3": -1.15, "O4": -1.15, "O5": -1.16}, "mean_basin_volumes_Å3": {"N": 11.9, "H": 6.5, "Pd": 19.4, "C": 8.9, "O": 14.8, "Br": 39.1}}, "ground_state": {"method": "r²SCAN+rVV10", "program": "our DFT code", "energy_above_hull_meV_per_atom": 300, "magnetic_order": "none"}, "notes_on_the_results": {"notes": ["The basins leave out 2% of the cell, where the density is under 0.001 electrons per bohr³.", "The remaining notes are on the crystal's structure and ground state.", "Its volume ends 8% smaller than in the measured structure from which it began. The calculation leaves out thermal and zero-point expansion."]}, "run_times": {"this_property": ["Our DFT code, r²SCAN+rVV10 single point with Bader charges (76 atoms, 60 k-points): 94 s on 16 vCPUs (Intel Xeon)."]}}